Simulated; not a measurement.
{"material": "amorphous Si₅₀N₃₉H₁₁ at 2.552 g/cm³", "family": "covalent amorphous films", "design": {"base": "Si", "second": "N", "second_percent": 39, "third": "H", "third_percent": 11, "fourth": null, "fourth_percent": 0, "packing": 94}, "nominal_atomic_percent": {"H": 11.0, "N": 39.0, "Si": 50.0}, "method": "One cell of this glass, which learned potentials quenched from the melt and DFT then relaxed. One cell's values scatter about the glass's. Springs hindered gas molecules from forming while it was hot, and where there is Si they also hinder any O from bonding to C or H. The density is an input. So fast a quench leaves far more dangling bonds than a real film has, and the composition may really crystallise or unmix. VASP then calculated the cells in r²SCAN+rVV10 at one k-point, without spin. A learned potential proposes how the ions follow a strain or a field, and directions in which it slides are pinned. That can leave one cell's modulus a fifth too high. The moduli are Voigt's averages, an upper bound. Neighbours are counted within 0.4 Å of the sum of their covalent radii but not across four-membered rings, and their means are over the atoms other than hydrogen. The mean bond length averages each kind of bond's median, and leaves out bonds to hydrogen. The formation energy is from the elements' crystals and molecules, with no correction. The electrons' responses are plain r²SCAN's. The spectrum is of independent electrons on a finer mesh, with the empty bands raised by HSE06's shift. The index is at 633 nm, from ε∞ in a finite field, with that spectrum's dispersion.", "check_against_measurements": {"summary": "Against measurements on deposited films, at their measured densities, this method's mean error, and its root-mean-square error in a change, were: Young's modulus 15% high and 31% (9 cases, and 4 with no value); index 31% high and 76% (10 cases, and 7 with no value); dielectric constant κ 4% low and 23% (13 cases, and 1 with no value). Over amorphous materials of all sorts, they were 1% high and 2% for 50 bond lengths, and 1% high and 13% for 53 coordination numbers. The index did no better than predicting no change. No formation energy or thermal conductivity was compared.", "properties": {"Young's modulus": {"bar": "missed, with an error in a change of 31%, against a bar of 22% and 143% for predicting no change", "least_change_taken_as_resolved": "37%"}, "dielectric constant κ": {"bar": "missed, with an error in a change of 23%, against a bar of 15% and 40% for predicting no change", "least_change_taken_as_resolved": "27%"}, "mean bond length": {"bar": "missed, with an error in a change of 2.7% among films, against a bar of 2% and 22% for predicting no change", "least_change_taken_as_resolved": "4%"}, "mean coordination number": {"bar": "missed, with an error in a change of 13% (15% among films), against a bar of 10% and 69% for predicting no change", "least_change_taken_as_resolved": "17%"}}, "failed": {"refractive index": "an error in a change of 76%, against a bar of 3.5% and 18% for predicting no change"}}, "atoms_in_the_cell": {"H": 12, "N": 42, "Si": 54}, "density_g_per_cm3": 2.552, "youngs_modulus_gpa": 143.554, "mean_coordination": 3.5, "mean_bond_length_angstrom": 1.885, "formation_energy_ev_per_atom": -0.646, "pressure_gpa": 0.113, "static_dielectric_constant": 11.331, "refractive_index": 2.659, "bulk_modulus_gpa": 94.437, "shear_modulus_gpa": 57.576, "electronic_dielectric_constant": 6.366, "hse06_gap_between_levels_at_gamma_ev": 1.1, "failures": [], "structure_from_the_learned_potential": {"cubic_cell_side_angstrom": 11.127, "positions_angstrom": {"H": [[3.443, 9.924, 5.12], [5.428, 6.988, 5.412], [8.713, 5.754, 7.001], [6.284, 6.544, 1.593], [2.446, 3.291, 10.532], [1.353, 9.949, 5.981], [1.049, 5.608, 0.478], [7.08, 5.377, 5.464], [3.958, 9.509, 8.09], [10.133, 4.414, 3.0], [4.425, 8.459, 3.355], [4.83, 8.127, 8.393]], "N": [[5.671, 2.495, 8.576], [4.728, 7.218, 8.828], [5.003, 3.931, 0.95], [6.234, 9.587, 1.44], [3.451, 5.783, 10.677], [4.249, 9.322, 0.02], [10.072, 0.45, 2.219], [6.128, 5.011, 9.714], [10.598, 8.475, 5.026], [5.255, 5.072, 3.674], [5.618, 6.74, 0.849], [7.212, 2.779, 10.855], [3.751, 2.676, 3.237], [1.14, 6.702, 3.64], [2.88, 5.11, 2.333], [3.754, 7.768, 3.683], [3.492, 3.274, 6.899], [6.1, 1.845, 2.25], [1.466, 1.266, 2.676], [0.325, 5.761, 6.026], [5.201, 0.601, 4.622], [8.605, 9.524, 3.333], [5.139, 5.026, 7.159], [7.686, 3.959, 3.488], [10.471, 0.051, 4.872], [1.555, 10.17, 0.659], [8.004, 1.201, 4.035], [5.127, 0.97, 11.017], [2.416, 5.93, 7.918], [6.218, 2.906, 5.687], [3.842, 0.009, 2.2], [9.338, 6.5, 4.178], [2.468, 1.284, 5.276], [1.523, 9.603, 3.373], [0.84, 3.108, 6.761], [2.3, 7.678, 1.34], [11.003, 7.082, 8.683], [9.614, 3.903, 5.459], [1.246, 3.74, 4.172], [8.181, 3.435, 8.212], [3.123, 5.57, 5.192], [2.223, 8.141, 9.714]], "Si": [[5.708, 8.362, 0.261], [3.941, 10.975, 7.967], [4.294, 4.162, 2.526], [9.445, 2.151, 8.256], [5.095, 5.344, 11.073], [0.212, 4.046, 5.534], [9.468, 6.685, 9.498], [0.679, 5.88, 7.727], [2.061, 5.255, 3.855], [0.627, 8.548, 9.201], [4.451, 6.42, 4.482], [5.886, 6.042, 8.333], [7.741, 7.35, 7.968], [9.847, 0.356, 6.497], [9.7, 0.268, 9.592], [6.47, 4.317, 4.643], [5.527, 0.897, 9.288], [7.649, 10.751, 6.714], [7.51, 10.813, 9.019], [2.156, 7.984, 3.033], [10.981, 6.85, 4.758], [5.78, 2.408, 0.652], [7.691, 2.378, 2.785], [2.392, 6.001, 0.917], [4.72, 1.254, 3.113], [3.806, 0.142, 5.575], [7.488, 8.659, 9.877], [7.931, 9.484, 1.72], [9.154, 4.352, 7.114], [6.706, 1.225, 5.264], [1.2, 2.571, 10.135], [9.23, 0.012, 3.678], [9.134, 0.127, 0.759], [8.64, 2.407, 0.646], [5.205, 3.265, 7.083], [2.204, 2.289, 3.875], [0.025, 1.729, 1.94], [8.918, 8.214, 4.499], [0.142, 10.518, 8.054], [11.07, 9.685, 0.026], [1.906, 0.793, 8.652], [2.087, 10.825, 2.241], [10.734, 3.482, 0.595], [7.269, 8.555, 6.074], [2.229, 2.133, 6.783], [0.485, 9.84, 4.791], [2.614, 8.845, 0.13], [6.873, 3.496, 9.345], [9.26, 8.095, 0.351], [4.893, 10.655, 0.903], [3.148, 6.743, 9.268], [9.111, 4.773, 3.99], [3.418, 5.016, 6.789], [0.173, 3.641, 8.291]]}}, "structure_relaxed_by_dft": {"cubic_cell_side_angstrom": 11.127, "positions_angstrom": {"H": [[3.493, 9.913, 5.109], [5.421, 6.942, 5.358], [7.646, 5.245, 6.761], [6.254, 6.563, 1.605], [2.63, 3.079, 10.796], [1.425, 9.935, 5.999], [1.017, 5.621, 0.398], [6.961, 5.529, 5.276], [4.076, 9.493, 8.026], [10.193, 4.445, 3.144], [4.367, 8.502, 3.446], [4.817, 8.157, 8.443]], "N": [[5.737, 2.528, 8.587], [4.737, 7.237, 8.869], [4.991, 3.925, 0.918], [6.197, 9.604, 1.46], [3.454, 5.763, 10.666], [4.215, 9.332, 0.012], [10.059, 0.465, 2.223], [6.182, 5.039, 9.701], [10.615, 8.488, 5.092], [5.222, 5.05, 3.58], [5.606, 6.75, 0.84], [7.238, 2.8, 10.9], [3.732, 2.663, 3.214], [1.114, 6.687, 3.641], [2.813, 5.08, 2.304], [3.716, 7.749, 3.667], [3.549, 3.256, 6.911], [6.115, 1.864, 2.257], [1.449, 1.235, 2.706], [0.4, 5.735, 6.01], [5.243, 0.638, 4.626], [8.617, 9.553, 3.394], [5.168, 5.047, 7.165], [7.726, 3.976, 3.492], [10.515, 0.076, 4.907], [1.495, 10.142, 0.653], [8.032, 1.226, 4.042], [5.136, 0.981, 11.012], [2.502, 5.928, 7.877], [6.265, 2.961, 5.683], [3.825, 0.023, 2.198], [9.319, 6.53, 4.284], [2.514, 1.272, 5.294], [1.507, 9.581, 3.373], [0.904, 3.118, 6.818], [2.275, 7.663, 1.321], [11.043, 7.073, 8.494], [9.589, 3.988, 5.612], [1.217, 3.694, 4.208], [8.33, 3.416, 8.349], [3.138, 5.513, 5.148], [2.185, 8.088, 9.705]], "Si": [[5.696, 8.38, 0.253], [4.007, 10.965, 7.959], [4.241, 4.14, 2.473], [9.644, 2.249, 8.353], [5.114, 5.351, 11.054], [0.204, 4.022, 5.599], [9.434, 6.489, 8.441], [0.797, 5.805, 7.695], [2.016, 5.22, 3.853], [0.588, 8.508, 9.205], [4.441, 6.393, 4.423], [5.908, 6.088, 8.329], [7.558, 7.612, 7.902], [9.922, 0.434, 6.559], [9.711, 0.345, 9.679], [6.444, 4.355, 4.575], [5.585, 0.927, 9.29], [7.732, 10.81, 6.74], [7.545, 10.846, 9.063], [2.123, 7.96, 3.016], [10.987, 6.859, 4.796], [5.788, 2.41, 0.657], [7.718, 2.394, 2.791], [2.359, 5.984, 0.882], [4.735, 1.26, 3.109], [3.861, 0.134, 5.569], [7.491, 8.692, 9.912], [7.9, 9.496, 1.791], [8.888, 4.573, 7.15], [6.747, 1.274, 5.289], [1.384, 2.495, 10.223], [9.263, 0.031, 3.716], [9.035, 0.149, 0.814], [8.686, 2.427, 0.653], [5.258, 3.289, 7.096], [2.2, 2.265, 3.893], [0.033, 1.734, 1.953], [8.907, 8.263, 4.604], [0.128, 10.529, 8.14], [10.988, 9.537, 0.074], [1.972, 0.744, 8.673], [2.069, 10.806, 2.238], [10.794, 3.461, 0.589], [7.07, 8.717, 5.931], [2.277, 2.121, 6.801], [0.516, 9.847, 4.833], [2.581, 8.835, 0.109], [6.947, 3.51, 9.379], [9.115, 7.995, 0.417], [4.874, 10.664, 0.899], [3.162, 6.731, 9.262], [9.11, 4.804, 4.083], [3.469, 4.999, 6.754], [0.39, 3.62, 8.441]]}}, "run_times": ["melt and quenches on learned NEPs in LAMMPS, and an anneal on PET-MAD-S 1.6, 6 runs (108 atoms): 4,968 to 5,400 s each on 4 vCPUs (AMD EPYC).", "r²SCAN+rVV10 relaxation in VASP, 6 runs (108 atoms): 261 to 1,610 s each on 16 vCPUs (AMD EPYC, Intel Xeon).", "r²SCAN response to a field in VASP, 3 runs (108 atoms): 1,334 to 2,226 s each on 16 vCPUs (AMD EPYC).", "r²SCAN response to a field in VASP (again, by damped steps, as the Born charges had missed their sum rule) (108 atoms): 6,407 s on 16 vCPUs (AMD EPYC).", "r²SCAN+rVV10 force constants in VASP, 3 runs (108 atoms): 439 to 738 s each on 16 vCPUs (AMD EPYC).", "r²SCAN+rVV10 elastic constants in VASP, 6 runs (108 atoms): 670 to 1,349 s each on 16 vCPUs (AMD EPYC).", "HSE06 levels in VASP, 4 runs (108 atoms): 96 to 148 s each on 16 vCPUs (AMD EPYC).", "r²SCAN optical spectrum in VASP, 4 runs (108 atoms): 345 to 515 s each on 16 vCPUs (AMD EPYC, Intel Xeon).", "r²SCAN response to a field in VASP, with no result: 110 s on 16 vCPUs (Intel Xeon)."]}